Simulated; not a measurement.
{"formula": "C2H9BKN", "space_group": "P2_1/c", "property": "point defect", "of": {"defect": "S on N's site"}, "method": {"name": "HSE06 supercell at one k-point, with the atoms held where r²SCAN+rVV10 left them after a search in PBEsol, and corrected for its size", "program": "VASP 6.6.1, with our DFT code for the band gap and the permittivities, and pydefect 0.10.1 for the correction"}, "notes": ["Charges from +1 to −1 were calculated, in a supercell of 112 atoms whose images lie 10.7 Å apart. There, at one mean-value k-point, away from Γ, VASP relaxed ten defect structures with PBEsol, and then, with r²SCAN+rVV10, the best at each charge that the defect held. A relaxation stops, often at its first step in the second functional, once it is predicted to gain under 4 meV more in the first or 8 meV in the second, and that gain is counted. One that runs out of steps may have up to 50 meV left. The size correction (after Kumagai and Oba) uses a static permittivity of 3.4 to 3.7 by axis.", "Only the nearest neighbours are listed, so longer bonds may be left out.", "The remaining notes are on the crystal's structure and ground state.", "The gap in r²SCAN+rVV10 is typically 20 to 30% too narrow, by our tests."], "caution": "Some of these results are doubtful; see the notes after them.", "structure": {"cell": {"a": 10.645, "b": 5.347, "c": 9.373, "beta": 95.32}, "sites": [["K", "4e", 0.1387, 0.0264, 0.1841], ["B", "4e", 0.1524, 0.4984, 0.3454], ["C", "4e", 0.3493, 0.1884, 0.9624], ["C", "4e", 0.3632, 0.5868, 0.2664], ["N", "4e", 0.2856, 0.0976, 0.8294], ["H", "4e", 0.092, 0.1617, 0.905], ["H", "4e", 0.0971, 0.5396, 0.2257], ["H", "4e", 0.1509, 0.6958, 0.4172], ["H", "4e", 0.2925, 0.1671, 0.5081], ["H", "4e", 0.3201, 0.6427, 0.1606], ["H", "4e", 0.3679, 0.039, 0.0438], ["H", "4e", 0.377, 0.7578, 0.3333], ["H", "4e", 0.4413, 0.2296, 0.4459], ["H", "4e", 0.4572, 0.5125, 0.2519]], "relaxed_in": "r²SCAN+rVV10", "starting_structure": "a measured one from the Crystallography Open Database"}, "values": {"host_band_gap_eV": 5.02, "stable_charges": [1, 0, -1], "transition_levels": [{"charges": "+1/0", "above_valence_band_eV": 2.82, "below_conduction_band_eV": 2.2}, {"charges": "0/-1", "above_valence_band_eV": 3.05, "below_conduction_band_eV": 1.97}]}, "ground_state": {"method": "r²SCAN+rVV10", "program": "our DFT code", "energy_above_hull_meV_per_atom": 138, "magnetic_order": "none"}, "notes_on_the_results": {"notes": ["VASP then ran HSE06 on three of the defect's structures and on the perfect cell, with the atoms held. Those are the states that were stable in r²SCAN or might become so, and the hybrid hasn't tested any other charge. The valence-band top is the perfect cell's highest level, moved by r²SCAN's step from its k-point to the true top, and the gap of 5.0 eV is HSE06's by our DFT code.", "As the Fermi level rises through the gap, the defect's charge goes from +1 to 0, then −1. (+1/0) lies 2.82 eV above the valence-band top and 2.20 eV below the conduction-band bottom. (0/−1) lies 3.05 eV above the valence-band top and 1.97 eV below the conduction-band bottom.", "Counting from the valence-band top, the study from r²SCAN+rVV10's energies, in the same gap, has (+1/0) at 2.56 eV; (0/−1) at 3.10 eV.", "At a charge of +1, it has 2 C at 1.79 Å and 1 B at 1.93 Å, where N had 2 C at 1.45 Å and 1 B at 1.53 Å, and lies 0.4 Å off the site. At a charge of 0, with one unpaired electron and 84% of the atoms' spin on one C, it has 1 C at 1.80 Å and 1 B at 1.91 Å, where N had 2 C at 1.45 Å and 1 B at 1.53 Å (of which 1 C is now 3.57 Å away), and lies 1.4 Å off the site, and 2 H atoms have moved 1.9 to 2.5 Å off their sites. At a charge of −1, it has 1 C at 1.79 Å and 1 B at 1.91 Å, where N had 2 C at 1.45 Å and 1 B at 1.53 Å (of which 1 C is now 3.71 Å away), and lies 1.6 Å off the site, and one H atom has moved 2.5 Å off its site.", "At a charge of +1, HSE06 leaves a force of 0.7 eV/Å, net of any in the perfect cell, on an atom, so that state might gain up to some tenths of an eV by relaxing.", "The charge 0 is stable by only 0.11 eV, which is within this method's error, so it may not be stable at all. HSE06 often makes so wide a gap too narrow, by a few tenths of an eV or, in the widest, by over 2 eV, so levels may lie further from one edge or both than is given, and one just inside the true gap may be missed.", "The remaining notes are on the crystal's structure and ground state.", "Its volume ends 7% smaller than in the measured structure from which it began. The calculation leaves out thermal and zero-point expansion."], "on_the_method": {"known_error": "Twenty donors' levels were 0.13 eV from measured ones on average, but the eight deeper than 0.1 eV were 0.3 off and the worst 1.2."}}, "run_times": {"this_property": ["Our DFT code, r²SCAN single point, 2 runs (56 atoms): 7 s (24 k-points) and 13 s (80 k-points) on 16 vCPUs (AMD EPYC).", "Our DFT code, r²SCAN single point with band energies, 2 runs (56 atoms, 24 k-points): 8 s (bands at 10 k-points) and 13 s (bands at 55 k-points) on 16 vCPUs (AMD EPYC).", "Our DFT code, HSE06 single point (56 atoms, 12 k-points): 68 s on 16 vCPUs (AMD EPYC).", "Our DFT code, r²SCAN single point with band energies (56 atoms, 48 k-points, bands at 4 k-points): 26 s on 16 vCPUs (Intel Xeon).", "Our DFT code, r²SCAN DFPT Γ-point phonons, permittivity and Born charges with their ground state (56 atoms, 24 k-points, further k-points of its own for the field's response): 1.8 min on 16 vCPUs (Intel Xeon).", "pydefect, finite-size charge corrections, 15 runs: 2 to 3 s each on 4 vCPUs, summing to 32 s.", "Its runs, timed or not, include those on the perfect crystal, and the semilocal search for the defect's structures."]}}